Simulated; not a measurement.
{"formula": "Ba2Mg(BO3)2", "space_group": "R-3m", "property": "lattice thermal conductivity", "of": {"temperature_K": 300}, "method": {"name": "the phonons' Boltzmann equation with three-phonon, four-phonon and isotope scattering, and wave-like tunnelling between branches, on forces from r²SCAN", "program": "The DFT code, phono3py 4.13 and FourPhonon 1.3, with our own scripts for the force constants", "known_error": "In our test of r²SCAN near 300 K on 44 crystals that are bonded in three dimensions, it lay typically 13% above single crystals' measured values and 50% above polycrystals', and one in ten was off by a factor of 2."}, "notes": ["The conductivity is a mean over directions, for the perfect lattice as it is at 0 K, whether or not that survives to this temperature.", "The force constants were fitted to the forces in 92 randomly displaced supercells, with Born charges found by perturbation theory with r²SCAN.", "The strongest bonds set the cubic forces' share, which says little of a loosely held atom.", "The carriers' medians are weighted by the heat that each mode carries, and that of the free path needn't be the product of the other two. These medians follow whichever modes still carry the heat, so more scattering can raise them.", "Branches are counted from the lowest at each wavevector.", "The phonons' mesh has 729 wavevectors, and a listed mode's share of the heat is that of all its equivalent wavevectors together. The modes nearest Γ also stand for the longer waves that the mesh misses, so their shares, and those of the lowest frequencies, depend on the mesh. The four-phonon rates are sampled at random, so the lifetime and share of a mode that is scattered mostly that way can be far off.", "Tunnelling between branches is in the conductivity, and is left out of the shares of the heat and of the medians.", "The grains' walls are taken to scatter every phonon. The values by axis within one grain have the bulk crystal's tunnelling.", "Wavevectors q are in the reciprocal axes of the conventional cell.", "The remaining notes are on the crystal's structure and ground state.", "The gap in r²SCAN is typically 20 to 30% too narrow, by our tests."], "values": {"conductivity_W_per_m_K": 3.2, "conductivity_by_axis_W_per_m_K": {"a": 3.7, "b": 3.7, "c": 2.2}, "isotopically_pure_conductivity_W_per_m_K": 3.2, "conductivity_in_100_nm_grains_W_per_m_K": 2.8, "conductivity_by_axis_within_one_100_nm_grain_W_per_m_K": {"a": 3.3, "b": 3.3, "c": 1.8}, "frequency_below_which_heat_is_carried_in_100_nm_grains_cm-1": {"50%": 84, "90%": 272}, "percent_of_heat_by_the_lowest_three_branches_in_100_nm_grains": 51, "lattice_thermal_diffusivity_mm2_per_s": 1.4, "isochoric_heat_capacity_MJ_per_m3_K": 2.29, "heat_carriers": {"median_free_path_nm": 8.9, "median_speed_km_per_s": 2.5, "median_lifetime_ps": 3.5, "percent_of_heat_capacity_that_carries_half_the_heat": 2.9}, "frequency_below_which_heat_is_carried_cm-1": {"50%": 71, "90%": 257}, "percent_of_heat_by_frequency_cm-1": {"0 to 50": 26, "50 to 100": 37, "100 to 150": 17, "150 to 200": 4, "200 to 250": 5, "250 to 300": 6, "300 to 350": 2, "over 350": 3}, "percent_of_heat_by_branch": {"1": 21, "2": 18, "3": 18, "4": 4, "5": 9, "6": 9, "7 to 33": 21}, "modes_that_carry_the_most_heat": [{"branch": 3, "at": "q = (1/9, 0, 1/3)", "equivalent_wavevectors": 6, "frequency_cm-1": 60, "speed_km_per_s": 5.8, "lifetime_ps": 8.9, "percent_of_heat": 4.1}, {"branch": 3, "at": "q = (1/9, 0, 0)", "equivalent_wavevectors": 6, "frequency_cm-1": 52, "speed_km_per_s": 5.8, "lifetime_ps": 6.0, "percent_of_heat": 3.4}, {"branch": 3, "at": "q = (0, 0, 1/3)", "equivalent_wavevectors": 2, "frequency_cm-1": 31, "speed_km_per_s": 4.5, "lifetime_ps": 28, "percent_of_heat": 2.8}, {"branch": 1, "at": "q = (0, 1/9, 1/3)", "equivalent_wavevectors": 6, "frequency_cm-1": 32, "speed_km_per_s": 3.1, "lifetime_ps": 17, "percent_of_heat": 2.2}, {"branch": 1, "at": "q = (1/9, 0, 0)", "equivalent_wavevectors": 6, "frequency_cm-1": 15, "speed_km_per_s": 2.2, "lifetime_ps": 25, "percent_of_heat": 1.9}, {"branch": 2, "at": "q = (0, 1/9, 1/3)", "equivalent_wavevectors": 6, "frequency_cm-1": 36, "speed_km_per_s": 3.3, "lifetime_ps": 11, "percent_of_heat": 1.7}, {"branch": 3, "at": "q = (0, 1/9, 1/3)", "equivalent_wavevectors": 6, "frequency_cm-1": 50, "speed_km_per_s": 5.2, "lifetime_ps": 4.5, "percent_of_heat": 1.7}, {"branch": 2, "at": "q = (1/9, 1/9, 1/3)", "equivalent_wavevectors": 12, "frequency_cm-1": 50, "speed_km_per_s": 3.7, "lifetime_ps": 5.3, "percent_of_heat": 1.6}], "heat_capacity_weighted_anharmonic_linewidth_percent_of_frequency": 2.8, "cubic_forces_at_classical_thermal_displacements_percent_of_harmonic": 14, "four_phonon_percent_of_heat_carrying_phonons_scattering": 18, "tunnelling_percent_of_conductivity": 11}, "structure": {"cell": {"a": 5.352, "c": 16.563}, "sites": [["Ba", "6c", 0, 0, 0.2238], ["Mg", "3a", 0, 0, 0], ["B", "6c", 0, 0, 0.4101], ["O", "18h", 0.1495, 0.8505, 0.5908]], "relaxed_in": "r²SCAN", "starting_structure": "a measured one from the Crystallography Open Database"}, "ground_state": {"method": "r²SCAN", "program": "dft", "energy_above_hull_meV_per_atom": 0, "magnetic_order": "none"}, "notes_on_the_results": {"notes": ["The conductivity would be 20% higher without four-phonon scattering, and 1% lower in the relaxation-time approximation.", "Our own correction for the longest sound waves, which phono3py's mesh samples poorly, gives 8% of the conductivity.", "Tunnelling isn't calculated again for the mean values without four-phonon scattering, with one isotope of each element and in grains, but is held at 0.36 W/(m K).", "By the fitted force constants, the lowest optical mode at Γ is 62 cm⁻¹, with 49% of its kinetic energy on O and 47% on Ba; and the lowest mode of the waves that double the cell, at q = (0, 0, 3/2), is 48 cm⁻¹, moving the atoms mostly perpendicular to c, with 69% of its kinetic energy on Ba and 26% on O.", "A separate calculation of its harmonic spectrum, by frozen waves, found no imaginary mode at its own wavevectors."]}, "run_times": {"this_property": ["Drawing of randomly displaced supercells: 2 s on 4 vCPUs (Intel Xeon).", "r²SCAN single point, 78 runs: from 9 s (33 atoms, 2×2×2 k-mesh) to 20 s (55 atoms, 6 k-points) on 4 vCPUs (AMD EPYC), summing to 18 min.", "r²SCAN single point, 18 runs: from 8 s (55 atoms, 2×2×2 k-mesh) to 13 s (55 atoms, 12 k-points) on 16 vCPUs (AMD EPYC), summing to 2.9 min.", "r²SCAN DFPT permittivity and Born charges with their ground state (11 atoms, 108 k-points, further k-points of its own for the field's response): 8 s on 16 vCPUs (AMD EPYC).", "phono3py and FourPhonon, phonon Boltzmann transport with three-phonon scattering and randomly sampled four-phonon processes, after a fit of force constants to given forces (11 atoms, 729 three-phonon q-points): 2.9 min on 16 vCPUs (AMD EPYC).", "Together these used 2.8 vCPU-hours."]}}